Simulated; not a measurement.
{"formula": "ScHf2ZrAs4", "space_group": "P2/m", "property": "relaxed structure and formation energy", "method": {"name": "r²SCAN", "program": "dft", "known_error": "On compounds other than oxides and halides in our tests, it missed measured formation enthalpies by 0.06 eV per atom and volumes by 1.6% on average. Its competing phases and elements may have used any of our builds. Put on one zero, their energies agreed within 0.13 meV per atom in nine of ten, but about one magnetic run in fifty ended in another state."}, "notes": ["A learned potential took the relaxation's first steps, and DFT finished it. No distortion of lower symmetry was looked for, except any that an order of spins or orbitals brings, so the crystal may be unstable against one.", "The values with spin–orbit coupling rest on a further run, with no atom moved. All the others leave it out.", "The hull is built from a list of measured and predicted phases of these elements, in the same method. Most of those were relaxed by a learned potential and then loosely by DFT, which in a few left the potential's cell as it was.", "In our tests the cohesive energies of 22 transition metals missed by 0.4 eV per atom on average, and a compound carries its elements' errors in proportion.", "The states at the Fermi level are averaged over about 0.1 eV.", "A label such as Hf1 counts that element's sites, in the structure's order.", "Our list of phases has no other structure of this formula, so none was compared."], "structure": {"cell": {"a": 6.648, "b": 3.832, "c": 6.655, "beta": 109.36}, "sites": [["Sc", "1a", 0, 0, 0], ["Hf", "1e", 0.5, 0.5, 0], ["Hf", "1g", 0.5, 0, 0.5], ["Zr", "1f", 0, 0.5, 0.5], ["As", "2m", 0.2532, 0, 0.7527], ["As", "2n", 0.2522, 0.5, 0.2492]], "relaxed_in": "r²SCAN", "before_relaxation": {"source": "a calculated one from the Alexandria database", "space_group": "P2/m", "cell": {"a": 6.673, "b": 3.845, "c": 6.679, "beta": 109.41}, "sites": [["Sc", "1a", 0, 0, 0], ["Hf", "1e", 0.5, 0.5, 0], ["Hf", "1g", 0.5, 0, 0.5], ["Zr", "1f", 0, 0.5, 0.5], ["As", "2m", 0.2532, 0, 0.753], ["As", "2n", 0.2518, 0.5, 0.2487]]}}, "values": {"formation_energy_eV_per_atom": -1.272, "energy_above_hull_meV_per_atom": 43, "cohesive_energy_eV_per_atom": 5.51, "band_gap_eV": 0.0, "states_at_fermi_level_per_eV_per_atom": 0.42, "unenhanced_sommerfeld_coefficient_mJ_per_K2_per_mol_of_atoms": 0.99, "density_g_per_cm3": 8.23, "volume_Å3_per_atom": 19.99, "magnetic_order": "none", "formation_energy_with_spin_orbit_eV_per_atom": -1.271, "band_gap_with_spin_orbit_eV": 0.0, "states_at_fermi_level_with_spin_orbit_per_eV_per_atom": 0.42, "dimensions_of_bonding": 3, "is_polar": false, "nearest_neighbours_Å": {"Hf–As": 2.7, "Sc–As": 2.72, "Zr–As": 2.73}, "neighbours": {"Sc": "6 As at 2.72 Å [ScAs₆ octahedron]", "Hf1": "6 As at 2.70 Å [HfAs₆ octahedron]", "Hf2": "6 As at 2.71 Å [HfAs₆ octahedron]", "Zr": "6 As at 2.73 Å [ZrAs₆ octahedron]", "As1": "3 Hf (2 at 2.70 and 1 at 2.71 Å), 1 Sc at 2.72 Å and 2 Zr at 2.73 Å", "As2": "3 Hf (1 at 2.70 and 2 at 2.71 Å), 2 Sc at 2.72 Å and 1 Zr at 2.73 Å"}, "shortest_distances_of_other_pairs_Å": {"Sc–Sc": 3.83, "Hf–Hf": 3.83, "Zr–Zr": 3.83, "Sc–Hf": 3.84, "Hf–Zr": 3.84, "Sc–Zr": 3.84}, "lowest_mixture_of_other_formulas": [{"formula": "HfZrAs2", "space_group": "P6_3mc", "share_of_atoms": 0.5, "formation_energy_eV_per_atom": -1.245, "structure_is_from": "OQMD"}, {"formula": "Sc3HfAs4", "space_group": "Cmmm", "share_of_atoms": 0.333, "formation_energy_eV_per_atom": -1.502, "structure_is_from": "Alexandria"}, {"formula": "HfAs", "space_group": "P6_3/mmc", "share_of_atoms": 0.167, "formation_energy_eV_per_atom": -1.151, "structure_is_from": "the Materials Project"}], "energy_above_that_mixture_meV_per_atom": 43}, "notes_on_the_results": {"notes": ["Through its 6 As, Sc shares edges with 2 Sc, 6 Hf and 4 Zr, and corners with 6 Hf. Through its 6 As, Hf1 shares edges with 4 Sc, 6 Hf and 2 Zr, and corners with 6 Zr. Through its 6 As, Hf2 shares edges with 2 Sc, 6 Hf and 4 Zr, and corners with 6 Sc. Through its 6 As, Zr shares edges with 4 Sc, 6 Hf and 2 Zr, and corners with 6 Hf.", "The formation energy is relative to hcp Sc (ferromagnetic in r²SCAN, unlike the real metal; the moments lower that metal by about 40 meV per Sc atom), hcp Hf, ω-Zr (lower in r²SCAN than its usual form) and black As (not its usual form).", "No lower state came from starting with parallel or opposed spins."]}, "run_times": {"relaxation_and_ground_state": ["The learned potential PET-MAD, first guess at the structure, which DFT may not use (8 atoms): 12 s on 4 vCPUs (AMD EPYC).", "r²SCAN single point, 9 runs (8 atoms): from 15 s (224 k-points, light settings) to 27 s (224 k-points, spin-polarised, light settings) on 4 vCPUs (AMD EPYC), summing to 2.7 min.", "r²SCAN single point, 5 runs: from 11 s (8 atoms, 560 k-points) to 20 s (16 atoms, 120 k-points, spin-polarised, light settings) on 16 vCPUs (AMD EPYC), summing to 83 s.", "r²SCAN relaxation, 2 runs (8 atoms, 4 steps): 14 s (240 k-points) and 22 s (560 k-points) on 16 vCPUs (AMD EPYC).", "r²SCAN single point with band energies (8 atoms, 250 k-points, bands at 394 k-points): 14 s on 16 vCPUs (AMD EPYC).", "r²SCAN single point with density of states (8 atoms, 128 k-points, 1,024-point k-mesh for the density of states): 10 s on 16 vCPUs (AMD EPYC).", "r²SCAN+SOC single point with density of states (8 atoms, 128 k-points, 1,024-point k-mesh for the density of states): 49 s on 16 vCPUs (AMD EPYC).", "Together these used 63 vCPU-minutes."]}}